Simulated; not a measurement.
{"formula": "BiMnTeO6", "space_group": "P2_1/c", "property": "effective masses", "method": {"name": "r²SCAN+U without spin–orbit coupling or phonons, as the bare bands' conductivity masses, averaged over each edge's carriers at 300 K", "program": "The DFT code and BoltzTraP2 26.3.1"}, "notes": ["A carrier's mass is the harmonic mean over directions.", "The distance to the next band is the least at one k-point, among the states within 0.1 eV of the edge.", "Spin–orbit coupling on its heavy atoms can change the masses markedly.", "The moments are held in their order, which a real crystal may have lost at 300 K. Another order, even of nearly the same energy, can halve or double a heavy mass.", "These masses can depend strongly on the U, and with the same U two codes differed by a quarter in one of our tests. Real carriers in such a crystal may hop as small polarons, which are left out.", "Coordinates of k are in the reciprocal axes of the conventional cell.", "The remaining notes are on the crystal's structure and ground state.", "In our tests on oxides, the gap in r²SCAN with a U missed measured ones by 0.5 eV on average, and was about as often too wide as too narrow.", "r²SCAN+U can choose the wrong magnetic order, or give one to a crystal that really has none."], "caution": "Some of these results are doubtful; see the notes after them.", "structure": {"cell": {"a": 5.182, "b": 9.108, "c": 9.972, "beta": 90.09}, "sites": [["Bi", "4e", 0.2408, 0.2392, 0.5003], ["Mn", "4e", 0.2759, 0.585, 0.7454], ["Te", "4e", 0.2358, 0.5838, 0.2659], ["O", "4e", 0.0419, 0.0492, 0.6534], ["O", "4e", 0.0652, 0.0814, 0.1242], ["O", "4e", 0.1295, 0.748, 0.1551], ["O", "4e", 0.3977, 0.7326, 0.3728], ["O", "4e", 0.404, 0.0775, 0.8624], ["O", "4e", 0.4622, 0.0579, 0.3453]], "relaxed_in": "r²SCAN+U (U = 1.7 eV on Mn)", "starting_structure": "a calculated one from the Open Quantum Materials Database"}, "values": {"electron_mass_mₑ": 3.2, "electron_masses_by_direction_mₑ": {"at 23° from a": 1.5, "at 4° from [101]": 4.3, "along b": 34}, "electron_density_of_states_mass_mₑ": 3.6, "effective_density_of_conduction_states_at_300_K_per_cm3": 1.7e+20, "conduction_bottom_at": "zone-boundary point k = (0.5, 0, 0)", "distance_to_the_next_conduction_band_of_its_spin_eV": 0.02, "hole_mass_mₑ": 5.6, "hole_masses_by_direction_mₑ": {"along c": 4.0, "along b": 6.2, "along a": 7.7}, "hole_density_of_states_mass_mₑ": 8.0, "effective_density_of_valence_states_at_300_K_per_cm3": 5.7e+20, "valence_top_at": "zone-boundary point k = (0, 0.5, 0)", "distance_to_the_next_valence_band_of_its_spin_eV": 0.0}, "ground_state": {"method": "r²SCAN+U", "program": "dft", "energy_above_hull_meV_per_atom": 0, "magnetic_order": "antiferromagnetic"}, "notes_on_the_results": {"notes": ["The gap of these bands, 1.56 eV, is well under HSE06's, 2.91, but HSE06 can overstate the gaps of such compounds, so either may be the nearer."], "on_the_method": {"known_error": "We have no test on magnets or on bands as narrow as its electrons' and holes', whose masses depend strongly on the functional and the U, and whose real carriers often hop as small polarons."}}, "run_times": {"this_property": ["r²SCAN+U single point with band energies, 7 runs (36 atoms, 90 k-points, spin-polarised): from 56 s (bands at 1 k-point) to 8.0 min (bands at 320 k-points) on 16 vCPUs (AMD EPYC), summing to 28 min.", "BoltzTraP2, band interpolation and Boltzmann transport (36 atoms, 8 bands, 558 irreducible k-points): 18 s on 4 vCPUs (AMD EPYC).", "Together these used 7.5 vCPU-hours."]}}